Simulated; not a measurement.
{"formula": "Ca2SiO4", "space_group": "P2_1/m", "property": "band gap", "method": {"name": "HSE06, without phonons or spin–orbit coupling, but for the values that name the coupling", "program": "dft"}, "values": {"band_gap_eV": 5.99, "gap_type": "direct", "valence_top_at": "Γ", "conduction_bottom_at": "Γ", "least_direct_gap_eV": 5.99, "band_gap_with_spin_orbit_eV": 5.99}, "structure": {"cell": {"a": 5.308, "b": 6.992, "c": 5.472, "beta": 115.65}, "sites": [["Ca", "2a", 0, 0, 0], ["Ca", "2e", 0.2895, 0.25, 0.649], ["Si", "2e", 0.6474, 0.25, 0.3479], ["O", "2e", 0.3046, 0.25, 0.226], ["O", "2e", 0.7629, 0.25, 0.6823], ["O", "4f", 0.2406, 0.5618, 0.7463]], "relaxed_in": "r²SCAN", "starting_structure": "a calculated one from the Alexandria database"}, "ground_state": {"method": "r²SCAN", "program": "dft", "energy_above_hull_meV_per_atom": 35, "band_gap_eV": 4.99, "magnetic_order": "none"}, "notes_on_the_results": {"notes": ["Spin–orbit coupling doesn't change the gap in r²SCAN on this structure, and so is taken not to change HSE06's.", "The remaining notes are on the crystal's structure and ground state.", "The crystal lies 35 meV per atom above another structure of this formula, a measured one (COD 9014595) in space group Pnma."], "on_the_method": {"known_error": "In our tests on crystals other than halides to which it gave 4 to 6 eV, HSE06 missed 14 measured band gaps by 0.4 eV on average, nearly always too narrow, and 28 edges of absorption by as much, either way."}}, "run_times": {"this_property": ["HSE06 single point with band energies (14 atoms, 32 k-points, bands at 2 k-points): 13 s on 16 vCPUs (AMD EPYC).", "r²SCAN+SOC single point with band energies (14 atoms, 48 k-points, with a search for the band edges over many further k-points): 10 s on 16 vCPUs (AMD EPYC).", "Together these used 6.1 vCPU-minutes.", "Of these, the runs added for a study of the band edges with spin–orbit coupling (methods run: r²SCAN+SOC) used 2.7 vCPU-minutes.", "A calculation may also rest on runs that weren't added for it."]}}